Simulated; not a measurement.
{"formula": "HfV2O6", "space_group": "C2/m", "property": "band gap", "method": {"name": "HSE06, without phonons or spin–orbit coupling, but for the values that name the coupling", "program": "dft", "known_error": "In our tests on seven magnetic oxides of Ti or V, HSE06's gap was 0.9 to 2.2 eV wider than the measured one."}, "notes": ["Whether the gap is direct is judged in the zone of the magnetic cell, which is twice as large as the crystal's primitive cell and folds its bands.", "Excitations within a partly filled d shell can absorb light far below this gap.", "That is with the moments along c, and is only an estimate, since a magnet's band edges may be other states in the two methods.", "The remaining notes are on the crystal's structure and ground state.", "r²SCAN+U can choose the wrong magnetic order, or give one to a crystal that really has none.", "A U can give moments to a compound with one d electron that really has none, as it does the metal SrVO₃, and VO₂, whose ions really pair."], "values": {"band_gap_eV": 2.96, "gap_type": "indirect", "least_direct_gap_eV": 3.0, "band_gap_with_spin_orbit_eV": 2.96, "sizes_of_the_largest_moments_within_atomic_spheres_μB": {"V": 0.73}}, "structure": {"cell": {"a": 10.33, "b": 3.385, "c": 7.069, "beta": 97.7}, "sites": [["Hf", "2a", 0, 0, 0], ["V", "4i", 0.2534, 0, 0.677], ["O", "4i", 0.1188, 0, 0.7857], ["O", "4i", 0.1926, 0, 0.4003], ["O", "4i", 0.397, 0, 0.8784]], "relaxed_in": "r²SCAN+U (U = 1 eV on V)", "starting_structure": "a calculated one from the Alexandria database"}, "ground_state": {"method": "r²SCAN+U", "program": "dft", "energy_above_hull_meV_per_atom": 53, "band_gap_eV": 1.41, "band_gap_with_spin_orbit_eV": 1.41, "magnetic_order": "antiferromagnetic"}, "notes_on_the_results": {"notes": ["Spin–orbit coupling doesn't change the gap in r²SCAN+U on this structure, and so is taken not to change HSE06's."]}, "run_times": {"this_property": ["HSE06 single point with band energies (18 atoms, 36 k-points, bands at 2 k-points, spin-polarised): 38 s on 16 vCPUs (AMD EPYC)."]}}